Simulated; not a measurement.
{"formula": "KBaGdWO6", "space_group": "F-43m", "property": "band gap", "method": {"name": "HSE06, without phonons or spin–orbit coupling, but for the values that name the coupling", "program": "dft", "known_error": "In our tests on 25 oxides of early transition metals to which it gave 2 to 4 eV, HSE06 missed the measured gap, mostly an edge of absorption, by 0.4 eV on average, and was usually too wide."}, "notes": ["The least direct gap is taken within one spin.", "That is with the moments along c, and is only an estimate, since a magnet's band edges may be other states in the two methods.", "The remaining notes are on the crystal's structure and ground state.", "r²SCAN can choose the wrong magnetic order, or give one to a crystal that really has none."], "caution": "The crystal's structure or ground state is in some doubt; see the notes after the results.", "structure": {"cell": {"a": 8.402}, "sites": [["K", "4a", 0, 0, 0], ["Ba", "4b", 0.5, 0.5, 0.5], ["Gd", "4c", 0.25, 0.25, 0.25], ["W", "4d", 0.75, 0.75, 0.75], ["O", "24g", 0.5209, 0.25, 0.25]], "relaxed_in": "r²SCAN", "starting_structure": "a calculated one from the Materials Project"}, "values": {"band_gap_eV": 3.87, "gap_type": "indirect", "valence_top_at": "Γ", "conduction_bottom_at": "X", "least_direct_gap_eV": 3.91, "least_direct_gap_at": "X", "band_gap_with_spin_orbit_eV": 3.85}, "ground_state": {"method": "r²SCAN", "program": "dft", "energy_above_hull_meV_per_atom": 1, "band_gap_eV": 2.9, "band_gap_with_spin_orbit_eV": 2.88, "magnetic_order": "ferromagnetic", "kind_of_order_is_decided_in_this_method": false}, "notes_on_the_results": {"notes": ["Both edges belong to the majority spin.", "The gap with spin–orbit coupling is HSE06's, less the 0.02 eV that the coupling takes from the gap in r²SCAN on this structure.", "The remaining notes are on the crystal's structure and ground state.", "The magnetic order is undecided, since the lowest states are too close to rank with confidence.", "The gap depends on the order: in r²SCAN and on the same k-points, another state, with opposed spins and no net moment, has a gap that is 0.08 eV wider."]}, "run_times": {"this_property": ["HSE06 single point (10 atoms, 4×4×4 k-mesh, spin-polarised): 23 s on 16 vCPUs (AMD EPYC)."]}}